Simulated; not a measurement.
{"formula": "KAl(SO4)2", "space_group": "C2/m", "property": "refractive index and optical absorption", "method": {"name": "r²SCAN by independent particles, moved to HSE06's gap, without excitons, local fields, phonons or spin–orbit coupling", "program": "dft", "known_error": "In our tests on 54 crystals with direct gaps over 1.2 eV, it missed the refractive index measured below the gap by 3% on average, while Abbe numbers were about a quarter too high, and absorption near the edge was often only half the measured."}, "notes": ["The onsets share the error of HSE06's gap. In our tests on 19 crystals other than halides to which it gave over 6 eV, HSE06 missed the measured gap, mostly an edge of absorption, by 0.65 eV on average, and was usually too narrow.", "The remaining notes are on the crystal's structure and ground state.", "The gap in r²SCAN is typically 20 to 30% too narrow, by our tests."], "caution": "The crystal's structure or ground state is in some doubt; see the notes after the results.", "structure": {"cell": {"a": 7.996, "b": 5.027, "c": 7.814, "beta": 95.15}, "sites": [["K", "2a", 0, 0, 0], ["Al", "2c", 0, 0, 0.5], ["S", "4i", 0.3691, 0, 0.6956], ["O", "4i", 0.2295, 0, 0.5592], ["O", "4i", 0.3163, 0, 0.8678], ["O", "8j", 0.0253, 0.2607, 0.3283]], "relaxed_in": "r²SCAN", "starting_structure": "a calculated one from the Open Quantum Materials Database"}, "values": {"refractive_index_at_long_wavelengths": 1.55, "electronic_permittivity": 2.41, "refractive_index_at_589_nm": 1.56, "refractive_index_at_589_nm_by_polarisation": {"along a": 1.55, "along b": 1.55, "perpendicular to the ab plane": 1.57}, "birefringence_at_long_wavelengths": 0.02, "birefringence_at_589_nm": 0.02, "abbe_number": 92, "onset_of_direct_absorption_at_1_per_μm_eV": 9.19, "onset_above_band_gap_eV": 1.33, "onset_of_direct_absorption_at_10_per_μm_eV": 9.82, "direct_absorption_at_589_nm_per_μm": 0, "efficiency_of_an_ideal_solar_cell_0.5_μm_thick_by_direct_absorption_percent": 0.0}, "measured": ["Measured on K2Al2(SO4)4 (P321): refractive index 1.545 (at 589 nm, only one index listed).", "Measured on KAl(SO4)2 (P321): refractive index 1.546 (at 589 nm, in the basal plane).", "Measured on K2Al2(SO4)4 (hexagonal, P321): refractive index 1.545 (at 589 nm, in the basal plane, approximate).", "Measured on K2Al2(SO4)4 (P321): refractive index 1.545 (single crystal, at 589 nm, in the basal plane)."], "ground_state": {"method": "r²SCAN", "program": "dft", "energy_above_hull_meV_per_atom": 0, "magnetic_order": "none"}, "notes_on_the_results": {"notes": ["Every transition is moved up by 1.19 eV, which makes the least direct gap 7.93 eV, as in HSE06. The band gap in HSE06 is 7.85 eV, and without phonons nothing is absorbed between the two.", "The transition across r²SCAN's least direct gap, at Γ, is forbidden or nearly so: its Kane energy 2|p|²/m is under 0.01 eV. The first transition at that point whose mean Kane energy is 1 eV or more lies 1.97 eV higher.", "Direct absorption that is under 1 per μm, but can still matter in a thick piece, begins at the least direct gap of 7.93 eV.", "Some polarisation reaches 1 per μm at 8.97 eV, and at 9.41 eV all of them do, a spread of 0.44 eV. The first polarisation lies along b and the last at 6° from c, 90° apart.", "Up to 15 eV, the mean ε₂, smoothed by 0.1 eV, has peaks of 3.5 at 11.5 eV and 2.6 at 13.5 eV.", "The remaining notes are on the crystal's structure and ground state.", "Learned potentials relaxed some other structures of this formula and put them higher, and DFT didn't calculate them, so one may still be lower."]}, "run_times": {"this_property": ["HSE06 single point with band energies (12 atoms, 36 k-points, bands at 3 k-points): 6 s on 16 vCPUs (AMD EPYC).", "r²SCAN single point with independent-particle optics (12 atoms, 108 k-points, 76 bands, k·p interpolation between the k-points): 38 s on 4 vCPUs (AMD EPYC).", "r²SCAN single point with independent-particle optics (12 atoms, 108 k-points, 1 k-point for the optics, 27 empty bands): 12 s on 4 vCPUs (AMD EPYC).", "Together these used 4.9 vCPU-minutes."]}}